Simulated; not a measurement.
{"formula": "YSc3(BO3)4", "space_group": "P-1", "property": "refractive index and optical absorption", "method": {"name": "r²SCAN by independent particles, moved to HSE06's gap, without excitons, local fields, phonons or spin–orbit coupling", "program": "dft", "known_error": "In our tests on 54 crystals with direct gaps over 1.2 eV, it missed the refractive index measured below the gap by 3% on average, while Abbe numbers were about a quarter too high, and absorption near the edge was often only half the measured."}, "notes": ["The onsets share the error of HSE06's gap. In our tests on 19 crystals other than halides to which it gave over 6 eV, HSE06 missed the measured gap, mostly an edge of absorption, by 0.65 eV on average, and was usually too narrow.", "Coordinates of k are in the reciprocal axes of the conventional cell.", "The remaining notes are on the crystal's structure and ground state.", "The gap in r²SCAN is typically 20 to 30% too narrow, by our tests."], "values": {"refractive_index_at_long_wavelengths": 1.8, "electronic_permittivity": 3.24, "refractive_index_at_589_nm": 1.82, "refractive_index_at_589_nm_by_polarisation": {"at 30° from b": 1.78, "at 9° from a": 1.84, "at 45° from c": 1.84}, "birefringence_at_long_wavelengths": 0.065, "birefringence_at_589_nm": 0.067, "abbe_number": 54, "onset_of_direct_absorption_at_1_per_μm_eV": 6.38, "onset_above_band_gap_eV": 0.13, "onset_of_direct_absorption_at_10_per_μm_eV": 6.86, "direct_absorption_at_589_nm_per_μm": 0, "efficiency_of_an_ideal_solar_cell_0.5_μm_thick_by_direct_absorption_percent": 0.0}, "structure": {"cell": {"a": 4.812, "b": 5.901, "c": 7.639, "alpha": 105.11, "beta": 90.13, "gamma": 90.04}, "sites": [["Y", "1a", 0, 0, 0], ["Sc", "1b", 0, 0, 0.5], ["Sc", "1e", 0.5, 0.5, 0], ["Sc", "1h", 0.5, 0.5, 0.5], ["B", "2i", 0.0025, 0.4933, 0.7461], ["B", "2i", 0.4973, 0.9966, 0.2588], ["O", "2i", 0.1436, 0.3534, 0.6007], ["O", "2i", 0.1512, 0.6267, 0.8909], ["O", "2i", 0.2124, 0.997, 0.2637], ["O", "2i", 0.2847, 0.4955, 0.2509], ["O", "2i", 0.3513, 0.8536, 0.6061], ["O", "2i", 0.3721, 0.1506, 0.8874]], "relaxed_in": "r²SCAN", "starting_structure": "a guess, made by putting other elements into another crystal's structure, and relaxing or resizing it with learned potentials"}, "ground_state": {"method": "r²SCAN", "program": "dft", "energy_above_hull_meV_per_atom": 14, "magnetic_order": "none"}, "notes_on_the_results": {"notes": ["Every transition is moved up by 1.48 eV, which makes the least direct gap 6.26 eV, as in HSE06. That is also its band gap.", "The transition across r²SCAN's least direct gap, at the zone-boundary point k = (0.5, −0.5, 0), is weak: its Kane energy 2|p|²/m is 0.22 eV, as a mean over polarisations. The first transition at that point whose mean Kane energy is 1 eV or more lies 1.27 eV higher.", "Some polarisation reaches 1 per μm at 6.30 eV, and at 6.53 eV all of them do, a spread of 0.23 eV. The first polarisation lies at 29° from b and the last at 53° from a, 81° apart.", "Up to 13 eV, the mean ε₂, smoothed, has peaks of 3.3 at 8.3 eV and 4.0 at 10.5 eV."]}, "run_times": {"this_property": ["HSE06 single point with band energies (20 atoms, 24 k-points, bands at 5 k-points): 26 s on 16 vCPUs (AMD EPYC).", "r²SCAN single point with independent-particle optics (20 atoms, 72 k-points, 71 empty bands): 9.2 min on 4 vCPUs (AMD EPYC).", "r²SCAN single point with independent-particle optics (20 atoms, 72 k-points, 1 k-point for the optics, 54 empty bands): 13 s on 16 vCPUs (AMD EPYC).", "Together these used 47 vCPU-minutes."]}}